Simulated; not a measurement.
{"formula": "Mo4Fe2Si5", "space_group": "Ibam", "property": "electric field gradients and quadrupole couplings", "method": {"name": "r²SCAN", "program": "dft", "known_error": "In our tests on 74 crystals, none a known magnet or with a U, 83 quadrupole couplings lay typically 10% from the measured ones, but small ones can be far off, and in four salts with nearly degenerate d orbitals Fe's Mössbauer splittings were mostly 1.6 to 3 times too large."}, "notes": ["The gradients are for atoms at rest. Vzz is the tensor's principal value of largest size. A coupling is the size of eQVzz/h, for the isotope's tabulated quadrupole moment Q (Stone, IAEA, INDC(NDS)-0833, 2021). A site's number counts its element's sites in the structure's order.", "The gradients are those of the magnetic state, whose order, uneven filling of the orbitals or slight distortion can give a site a gradient or an asymmetry that the structure's symmetry forbids. Where it makes a site's atoms differ, the largest is given. An NQR line leaves out the hyperfine field of that order, which would split it.", "The remaining notes are on the crystal's structure and ground state.", "r²SCAN puts the magnetic metals Cr, Fe and Co too low in energy beside many of their compounds, so one that has been made can seem unstable, most of all where that element is among its competing phases.", "r²SCAN can give a metal moments that are too large, or that the real one lacks, and can choose the wrong order."], "caution": "Some of these results are doubtful; see the notes after them.", "values": {"sites": {"Mo1": {"Vzz_1e21_V_per_m2": 2.96, "asymmetry": 0.58, "Vzz_axis": "at 82° to its shortest bond (to Si)", "isotope": "95Mo", "quadrupole_coupling_size_MHz": 1.58, "highest_NQR_line_MHz": 0.447}, "Mo2": {"Vzz_1e21_V_per_m2": -9.04, "asymmetry": 0.07, "Vzz_axis": "at 28° to its shortest bond (to Si)", "isotope": "95Mo", "quadrupole_coupling_size_MHz": 4.81, "highest_NQR_line_MHz": 1.44}, "Fe": {"Vzz_1e21_V_per_m2": 3.97, "asymmetry": 0.38}, "Si1": {"Vzz_1e21_V_per_m2": -3.59, "asymmetry": 0.38}, "Si2": {"Vzz_1e21_V_per_m2": -4.1, "asymmetry": 0.74}, "Si3": {"Vzz_1e21_V_per_m2": -3.62, "asymmetry": 0.79}}}, "structure": {"cell": {"a": 7.664, "b": 15.649, "c": 4.837}, "sites": [["Mo", "8j", 0.1196, 0.1431, 0], ["Mo", "8j", 0.2453, 0.4371, 0], ["Fe", "8g", 0, 0.306, 0.25], ["Si", "4a", 0, 0, 0.25], ["Si", "8j", 0.0822, 0.5691, 0], ["Si", "8j", 0.2017, 0.7833, 0]], "relaxed_in": "r²SCAN", "starting_structure": "a calculated one from the Alexandria database"}, "ground_state": {"method": "r²SCAN", "program": "dft", "energy_above_hull_meV_per_atom": 58, "magnetic_order": "antiferromagnetic"}, "notes_on_the_results": {"notes": ["By Löwdin's projections, Mo1's d orbitals hold 5.48 electrons, and dxy + dx²−y² − (dxz + dyz)/2 − dz² is −0.01, with z along the axis of Vzz; Mo2's d orbitals hold 5.64 electrons, and dxy + dx²−y² − (dxz + dyz)/2 − dz² is −0.17, with z along the axis of Vzz. These counts move charge from anions to cations, so they compare only between sites with like neighbours, and to about 0.03 electron. A positive imbalance makes Vzz more positive, but uneven p orbitals, which aren't counted, often outweigh it.", "At Fe, Si1, Si2 and Si3, a coarser mesh of k-points may change the gradient by up to a quarter, or by 0.04 × 10²¹ V/m² where it is small."]}, "run_times": {"this_property": ["r²SCAN single point with electric field gradients, 2 runs (44 atoms, spin-polarised): 2.1 min (96 k-points) and 3.0 min (210 k-points) on 16 vCPUs (Intel Xeon).", "r²SCAN single point (44 atoms, 160 k-points, spin-polarised): 2.8 min on 16 vCPUs (Intel Xeon).", "Together these used 2.1 vCPU-hours."]}}